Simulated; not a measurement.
{"formula": "Ca2YBiO6", "space_group": "R3", "property": "Seebeck coefficient against doping and temperature", "of": {"carriers": "electrons"}, "method": {"name": "Boltzmann equation at a constant relaxation time, on r²SCAN's bands with spin–orbit coupling", "program": "The DFT code and BoltzTraP2 26.3.1", "known_error": "In our only tests with gaps over 1 eV in r²SCAN, on three oxides and TiCoSb, whose gaps reach 2.2 eV, it fell short of all 14 measured coefficients, typically by a third."}, "notes": ["BoltzTraP2 interpolated the bands from 78 k-points that symmetry leaves distinct, and misses further points near the edges by about 4 meV.", "Each mass is that of one parabolic band with as many electrons and the same conductivity or Seebeck coefficient.", "The values without an axis are for grains of all orientations side by side.", "While one sign of carrier conducts, the coefficient depends on how the relaxation time changes with energy, and not on its length. The second set of values has scattering in proportion to the density of states, which in doped crystals missed measurements by more, nearly always falling short, and sometimes had the wrong sign.", "Doping only moves the Fermi level in the static crystal's bands, which is crude at 10²¹ per cm³. Phonon drag and polarons are left out, and whether the crystal can be so doped or so heated isn't calculated.", "The remaining notes are on the crystal's structure and ground state.", "The gap in r²SCAN is typically 20 to 30% too narrow, by our tests."], "structure": {"cell": {"a": 5.77, "c": 14.835}, "sites": [["Ca", "3a", 0, 0, 0], ["Ca", "3a", 0, 0, 0.4981], ["Y", "3a", 0, 0, 0.2212], ["Bi", "3a", 0, 0, 0.7152], ["O", "9b", 0.0594, 0.3415, 0.7849], ["O", "9b", 0.0678, 0.7001, 0.2893]], "relaxed_in": "r²SCAN", "starting_structure": "a calculated one from the Alexandria database"}, "values": {"net_doping_per_cm3": [1e+18, 1e+19, 1e+20, 1e+21], "seebeck_coefficient_microvolt_per_K": {"300 K": [-464, -272, -137, -70], "600 K": [-628, -433, -256, -121], "900 K": [-714, -516, -324, -153]}, "seebeck_coefficient_with_scattering_by_density_of_states_microvolt_per_K": {"300 K": [-389, -198, -36, -9], "600 K": [-500, -303, -121, -15], "900 K": [-582, -385, -193, -44]}, "seebeck_coefficient_by_axis_microvolt_per_K": {"a": {"300 K": [-464, -272, -136, -70], "600 K": [-628, -432, -255, -121], "900 K": [-713, -515, -323, -152]}, "c": {"300 K": [-464, -273, -138, -71], "600 K": [-630, -434, -257, -122], "900 K": [-715, -517, -325, -153]}}, "conductivity_over_relaxation_time_1e18_per_ohm_m_s": {"300 K": [0.036, 0.36, 3.1, 22], "600 K": [0.027, 0.27, 2.5, 18], "900 K": [0.02, 0.2, 1.9, 15]}, "conductivity_over_relaxation_time_by_axis_1e18_per_ohm_m_s": {"a": {"300 K": [0.036, 0.35, 3.1, 21], "600 K": [0.026, 0.26, 2.4, 18], "900 K": [0.019, 0.19, 1.8, 15]}, "c": {"300 K": [0.038, 0.37, 3.3, 23], "600 K": [0.028, 0.28, 2.6, 19], "900 K": [0.021, 0.21, 2.0, 16]}}, "fermi_level_above_the_conduction_band_bottom_eV": {"300 K": [-0.07, -0.01, 0.08, 0.22], "600 K": [-0.22, -0.1, 0.03, 0.19], "900 K": [-0.42, -0.24, -0.06, 0.15]}, "conductivity_mass_in_electron_masses": {"300 K": [0.78, 0.79, 0.9, 1.3], "600 K": [1.0, 1.1, 1.1, 1.5], "900 K": [1.4, 1.4, 1.5, 1.9]}, "seebeck_mass_in_electron_masses": {"300 K": [0.79, 0.82, 1.2, 2.4], "600 K": [1.4, 1.4, 1.7, 2.3], "900 K": [1.8, 1.8, 1.9, 2.1]}, "highest_power_factor_over_relaxation_time_1e10_W_per_m_K2_s": {"300 K": 11, "600 K": 28, "900 K": 36}, "doping_at_that_power_factor_per_cm3": {"300 K": 6e+20, "600 K": 8e+20, "900 K": 8e+20}, "seebeck_coefficient_at_that_power_factor_microvolt_per_K": {"300 K": -87, "600 K": -136, "900 K": -169}, "with_a_coefficient_of_at_least_100_microvolt_per_K": {"highest_power_factor_over_relaxation_time_1e10_W_per_m_K2_s": {"300 K": 11}, "doping_at_that_power_factor_per_cm3": {"300 K": 4e+20}, "seebeck_coefficient_at_that_power_factor_microvolt_per_K": {"300 K": -100}}, "gap_of_these_bands_eV": 2.81}, "ground_state": {"method": "r²SCAN", "program": "dft", "energy_above_hull_meV_per_atom": 0, "magnetic_order": "none"}, "notes_on_the_results": {"notes": ["The bands have a gap of 2.81 eV, against a gap of 2.78 eV without spin–orbit coupling.", "Within 0.3 eV of their bottom, the conduction bands have minima at Γ (one valley) and at the zone-boundary point k = (0, 0.5, 1) (3 valleys, 0.13 eV higher). Here k is in the reciprocal axes of the conventional cell. Valleys with a barrier of under 15 meV between them count as one.", "The highest power factor is sought among the dopings of 10¹⁷ to 10²¹ per cm³ that give the coefficient the carriers' own sign, and leave the Fermi level within 0.5 eV of the gap. At 300 K its coefficient is under 100 μV/K in size, so the carriers' own conduction of heat would leave a poor thermoelectric."]}, "run_times": {"this_property": ["r²SCAN+SOC single point with band energies, 2 runs (10 atoms, 4×4×4 k-mesh): 10 s (bands at 62 k-points) and 19 s (bands at 56 k-points) on 16 vCPUs (AMD EPYC).", "BoltzTraP2, band interpolation and Boltzmann transport (10 atoms, 24 bands, 78 irreducible k-points): 9 s on 4 vCPUs (Intel Xeon).", "BoltzTraP2, band interpolation and search for valleys (10 atoms, 24 bands, 78 irreducible k-points): 3 s on 4 vCPUs (Intel Xeon).", "Together these used 8.5 vCPU-minutes."]}}